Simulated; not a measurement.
{"formula": "Na2PuSe2S", "space_group": "C2/m", "property": "orbital make-up of the electronic states", "method": {"name": "r²SCAN, with Löwdin's projections of the states", "program": "our DFT code", "known_error": "In our tests on 61 crystals, our DFT code and VASP agreed within 0.05 eV on a centre and 1 point on a share nine times in ten, but another choice of orbitals often changes a share by 10 to 60% of itself, and typically moves a centre by 0.1 eV, or by 0.3 for an early metal's d and 0.7 for a metal's p."}, "notes": ["Our DFT code projects the states on free atoms' orbitals, made orthogonal by Löwdin's method, and our own script averages over energy, so counts and shares are approximate.", "A shell's centre is the mean energy of the middle 80% of its filled states, over all its element's atoms, and its marks are the means around their 10% and 90% points. Its count includes its share of the bonds, so a formally empty shell has one too.", "Energies are from the valence-band top, and states are counted down to −12 eV, or −17 for Pu 6d, Se 4p and S 3p. A shell may have gaps between its marks, so its centre is a mean and needn't be a level. Weight in a distant band can pull a mark far out, and the centre too.", "In reality the 5f states of Pu are much changed by spin–orbit coupling and by correlation, which are left out, so their figures are only a rough guide.", "The shares of the highest filled and the lowest empty state are means over any states that are degenerate with them. Those within 0.3 eV can differ, since a flatter band nearby can outweigh that state.", "The rest of the states lies in shells that aren't named, such as most elements' outer s, or in no orbital, as between the atoms. Most metals' empty p shells aren't projected on, so their neighbours' counts and shares take in part of that weight.", "The d shell of Pu is wide enough to take in part of the neighbours' states, so its weight in the filled states can be too high.", "These states are calculated without spin–orbit coupling, which would split Se 4p.", "The remaining notes are on the crystal's structure and ground state.", "A partly filled 5f shell has several states in r²SCAN, and a calculation can end in one that is up to 0.1 eV per atom above the lowest, with another gap and another ranking of the magnetic orders.", "r²SCAN puts the filled 5f levels of plutonium too high and the empty ones too low, so the real gap may be much wider than r²SCAN's.", "r²SCAN can choose the wrong magnetic order, or give one to a crystal that really has none."], "caution": "The crystal's structure or ground state is in some doubt; see the notes after the results.", "structure": {"cell": {"a": 7.155, "b": 12.461, "c": 7.156, "beta": 110.04}, "sites": [["Na", "2a", 0, 0, 0], ["Na", "2d", 0, 0.5, 0.5], ["Na", "4g", 0, 0.3466, 0], ["Pu", "4h", 0, 0.1622, 0.5], ["Se", "8j", 0.2461, 0.1773, 0.2656], ["S", "4i", 0.2154, 0, 0.7244]], "relaxed_in": "r²SCAN", "starting_structure": "a calculated one from the Open Quantum Materials Database"}, "values": {"filled_shells": {"Pu 6d": {"electrons_per_atom": 2.4, "centre_eV": null, "lower_mark_eV": null, "upper_mark_eV": -1.3}, "Pu 5f": {"electrons_per_atom": 5.1, "centre_eV": -1.34, "lower_mark_eV": -2.1, "upper_mark_eV": -0.4}, "Se 4p": {"electrons_per_atom": 4.7, "centre_eV": -1.62, "lower_mark_eV": -2.9, "upper_mark_eV": -0.6}, "S 3p": {"electrons_per_atom": 4.7, "centre_eV": -1.99, "lower_mark_eV": -3.0, "upper_mark_eV": -0.8}}, "shares_within_0.3_eV_of_the_valence_band_top_percent": {"Pu 5f": 51, "Se 4p": 35, "S 3p": 10, "Pu 6d": 1, "the rest": 2}, "shares_within_0.3_eV_of_the_conduction_band_bottom_percent": {"Pu 5f": 87, "Se 4p": 8, "S 3p": 2, "Pu 6d": 2, "the rest": 2}, "shares_of_the_highest_filled_state_percent": {"Se 4p": 43, "Pu 5f": 33, "S 3p": 22, "the rest": 2}, "shares_of_the_lowest_empty_state_percent": {"Pu 5f": 98, "Se 4p": 1, "the rest": 1}, "other_spins_edge_below_the_valence_band_top_eV": 0.51, "other_spins_edge_above_the_conduction_band_bottom_eV": 1.47, "top_and_bottom_have_opposite_spins": false}, "ground_state": {"method": "r²SCAN", "program": "our DFT code", "energy_above_hull_meV_per_atom": 3, "magnetic_order": "ferromagnetic", "kind_of_order_is_decided_in_this_method": false}, "notes_on_the_results": {"notes": ["Part of Pu 6d lies far down, among the s bands, which pull its lower mark down to −11.8 eV, and can pull its centre too, which comes out at −3.98 eV, so neither is given as a value.", "The remaining notes are on the crystal's structure and ground state.", "The ground state's moments on plutonium are the spins alone, without the orbital moments that spin–orbit coupling brings. The real moments on plutonium, and their order, may be quite different, or they may vanish.", "The magnetic order is undecided, since the lowest states are too close to rank with confidence.", "The gap depends on the order: in r²SCAN and on the same k-points, another state, with opposed spins and no net moment, has a gap that is 0.07 eV wider."]}, "run_times": {"this_property": ["Our DFT code, r²SCAN single point with density of states (12 atoms, 5×5×5 k-mesh, 900-point k-mesh for the density of states, spin-polarised): 66 s on 16 vCPUs (AMD EPYC)."]}}